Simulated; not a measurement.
{"formula": "YAg6Si2", "space_group": "P4/mmm", "property": "electric field gradients and quadrupole couplings", "method": {"name": "r²SCAN", "program": "dft", "known_error": "In our tests on 74 crystals, 83 quadrupole couplings of various elements lay typically 10% from the measured ones, and within 25% four times in five, though small ones can be far off."}, "caution": "Some of these results are doubtful; see the notes after them.", "structure": {"cell": {"a": 4.131, "c": 9.448}, "sites": [["Y", "1a", 0, 0, 0], ["Ag", "1b", 0, 0, 0.5], ["Ag", "1d", 0.5, 0.5, 0.5], ["Ag", "4i", 0, 0.5, 0.2811], ["Si", "2h", 0.5, 0.5, 0.1206]], "relaxed_in": "r²SCAN", "starting_structure": "a calculated one from the Alexandria database"}, "values": {"sites": null}, "ground_state": {"method": "r²SCAN", "program": "dft", "energy_above_hull_meV_per_atom": 30, "magnetic_order": "none"}, "notes_on_the_results": {"notes": ["The gradients are for atoms at rest. Vzz is the tensor's principal value of largest size, in 10²¹ V/m², and η its asymmetry. A site's number counts its element's sites in the structure's order. None is given as a value, since a gradient at Ag didn't settle.", "The gradient at Ag1 didn't settle, since its Vzz of about +0.27 changes by 0.14 on a coarser mesh of k-points.", "At Ag2, Vzz = +2.70 along c and η = 0. A coarser mesh of k-points changes it by 8%.", "At Ag3, Vzz = +1.31 at right angles to c and η = 0.12. A coarser mesh of k-points changes it by 9%.", "By Löwdin's projections, Ag2's d orbitals hold 9.87 electrons, and dxy + dx²−y² − (dxz + dyz)/2 − dz² is 0.00, with z along the axis of Vzz; Ag3's d orbitals hold 9.80 electrons, and dxy + dx²−y² − (dxz + dyz)/2 − dz² is −0.04, with z along the axis of Vzz. These counts move charge from anions to cations, so they compare only between sites with like neighbours, and to about 0.03 electron. A positive imbalance makes Vzz more positive, but uneven p orbitals, which aren't counted, often outweigh it.", "Vzz at other sites: Y +2.10, Si +0.93.", "At another element's site that isn't called unsure, a coarser mesh of k-points may change the gradient by up to a quarter, or by 0.04 × 10²¹ V/m² where it is small."]}, "run_times": {"this_property": ["r²SCAN single point with electric field gradients (9 atoms, 2,352 k-points): 15 s on 16 vCPUs (AMD EPYC).", "r²SCAN single point with electric field gradients (9 atoms, 1,152 k-points): 24 s on 4 vCPUs (AMD EPYC).", "r²SCAN single point (9 atoms, 576 k-points): 23 s on 4 vCPUs (AMD EPYC).", "Together these used 7.1 vCPU-minutes."]}}